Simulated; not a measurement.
{"formula": "Sr2Zn15Ga2", "space_group": "R-3m", "property": "plasma frequency and Fermi velocity", "method": {"name": "r²SCAN", "program": "The DFT code and BoltzTraP2 26.3.1", "known_error": "In our tests on 28 metals, its plasma frequencies missed the measured ones by 13% in the median and were mostly too high, most of all in the magnets Fe and FeSn, at 1.7 and 2.6 times the measured."}, "notes": ["BoltzTraP2 interpolated the bands from 1353 irreducible k-points. The sums over the Fermi surface are at 300 K, without spin–orbit coupling. The plasma frequency is Drude's, unscreened. All electrons are taken to have one mean free path λ, which isn't calculated. Correlations that make electrons heavier are left out."], "structure": {"cell": {"a": 9.132, "c": 13.144}, "sites": [["Sr", "6c", 0, 0, 0.3376], ["Zn", "9d", 0.5, 0, 0.5], ["Zn", "18f", 0.2962, 0, 0], ["Zn", "18h", 0.1639, 0.8361, 0.4911], ["Ga", "6c", 0, 0, 0.0977]], "relaxed_in": "r²SCAN", "starting_structure": "a calculated one from the Alexandria database"}, "values": {"plasma_frequency_eV": 4.12, "rms_fermi_velocity_1e5_m_per_s": 7.35, "resistivity_times_mean_free_path_1e-16_ohm_m2": 22.8, "lowest_plasma_frequency_eV": 4.1, "highest_plasma_frequency_eV": 4.16, "resistivity_times_mean_free_path_along_best_axis_1e-16_ohm_m2": 22.6, "resistivity_times_mean_free_path_along_worst_axis_1e-16_ohm_m2": 23.2}, "ground_state": {"method": "r²SCAN", "program": "dft", "energy_above_hull_meV_per_atom": 67, "magnetic_order": "none"}, "notes_on_the_results": {"notes": ["The plasma frequency is 4.10 eV in the ab plane and 4.16 along c, with a root mean square of 4.12. On their own k-mesh, these sums have 0.20 states per eV and atom at the Fermi level.", "The resistivity times λ is 22.6 × 10⁻¹⁶ Ω m² in the ab plane and 23.2 along c, with a harmonic mean of 22.8."]}, "run_times": {"this_property": ["r²SCAN single point with band energies, 9 runs (19 atoms, 175 k-points): from 20 s (bands at 35 k-points) to 2.6 min (bands at 1,353 k-points) on 16 vCPUs (Intel Xeon), summing to 11 min.", "BoltzTraP2, band interpolation and Boltzmann transport, 5 runs (19 atoms): from 6 s (5 bands, 35 irreducible k-points) to 19 s (7 bands, 1,353 irreducible k-points) on 4 vCPUs (AMD EPYC), summing to 46 s.", "Together these used 2.9 vCPU-hours."]}}